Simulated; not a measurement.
{"formula": "C7H6N4", "space_group": "P2_1/c", "property": "spin–orbit splittings at the band edges", "method": {"name": "r²SCAN with spin–orbit coupling", "program": "dft", "known_error": "In our tests on 11 semiconductors with no atom heavier than tellurium, r²SCAN's split-off energies were typically 5% under the measured ones (in Carrier and Wei, arXiv:cond-mat/0403409), while its gaps are usually too narrow, and its spin splittings have had only one test against measurement (Sakano et al., arXiv:1205.3005)."}, "notes": ["The bands, and so the gap, were made self-consistent with spin–orbit coupling, with no atom moved.", "The crystal has an inversion, which with time reversal keeps every level twofold, so no band's spins are split.", "Coordinates of k are in the reciprocal axes of the conventional cell.", "The remaining notes are on the crystal's structure and ground state.", "In a crystal of molecules, the gap in r²SCAN+rVV10 was typically 35 to 45% narrower than by G₀W₀ in our tests."], "structure": {"cell": {"a": 4.091, "b": 10.828, "c": 14.987, "beta": 100.5}, "sites": [["C", "4e", 0.0054, 0.2035, 0.4647], ["C", "4e", 0.0397, 0.6847, 0.3704], ["C", "4e", 0.1149, 0.1241, 0.0669], ["C", "4e", 0.1501, 0.6416, 0.9735], ["C", "4e", 0.1372, 0.1792, 0.9844], ["C", "4e", 0.1712, 0.6982, 0.8916], ["C", "4e", 0.4328, 0.6768, 0.7534], ["H", "4e", 0.0263, 0.1582, 0.4014], ["H", "4e", 0.058, 0.6405, 0.3067], ["H", "4e", 0.2212, 0.0335, 0.0835], ["H", "4e", 0.2575, 0.5512, 0.9892], ["H", "4e", 0.2587, 0.1315, 0.9358], ["H", "4e", 0.401, 0.7295, 0.2287], ["N", "4e", 0.3347, 0.6356, 0.829], ["N", "4e", 0.4246, 0.5161, 0.8402], ["N", "4e", 0.419, 0.0859, 0.782], ["N", "4e", 0.4289, 0.512, 0.2263]], "relaxed_in": "r²SCAN+rVV10", "starting_structure": "a measured one from the Crystallography Open Database"}, "values": {"r²SCAN_gap_without_the_coupling_eV": 3.42, "r²SCAN_gap_with_the_coupling_eV": 3.42, "valence_top_at": "zone-boundary point k = (0.5, 0, 0)", "conduction_bottom_at": "zone-boundary point k = (0.5, 0, 0)", "valence_spin_splitting_meV": 0, "valence_spin_splitting_coefficient_α_eV_Å": 0, "conduction_spin_splitting_meV": 0, "conduction_spin_splitting_coefficient_α_eV_Å": 0}, "ground_state": {"method": "r²SCAN+rVV10", "program": "dft", "energy_above_hull_meV_per_atom": 297, "magnetic_order": "none"}, "notes_on_the_results": {"notes": ["Without the coupling, neither edge is a threefold level that lies clear of the other bands, so no split-off energy is given.", "The remaining notes are on the crystal's structure and ground state.", "Its volume ends 8% smaller than in the measured structure from which it began. The calculation leaves out thermal and zero-point expansion."]}, "run_times": {"this_property": ["r²SCAN single point, 2 runs (68 atoms): 17 s (20 k-points) and 18 s (64 k-points) on 16 vCPUs.", "r²SCAN single point with band energies, 3 runs (68 atoms, 20 k-points): from 15 s (bands at 8 k-points) to 26 s (bands at 44 k-points) on 16 vCPUs (Intel Xeon), summing to 61 s.", "r²SCAN+SOC single point with band energies (68 atoms, 20 k-points, with a search for the band edges over many further k-points): 30 s on 16 vCPUs (Intel Xeon).", "Together these used 34 vCPU-minutes."]}}